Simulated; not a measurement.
{"formula": "LiFeAsO4", "space_group": "Pnma", "property": "lattice thermal conductivity", "of": {"temperature_K": 300}, "method": {"name": "the phonons' Boltzmann equation with three-phonon, four-phonon and isotope scattering but none by spins, and wave-like tunnelling between branches, on forces from r²SCAN+U", "program": "The DFT code, phono3py 4.13 and FourPhonon 1.3, with our own scripts for the force constants", "known_error": "In our tests near 300 K, some in PBEsol, crystals that were too anharmonic for this method or had imaginary modes came out at 0.3 to 4 times the measured value."}, "notes": ["The crystal is taken as perfectly ordered, and any mixing of its elements on one kind of site, as in a solid solution, would usually lower the conductivity, and greatly if their masses differ widely.", "The forces are those of the antiferromagnetic state that was calculated, at 0 K. Heat that the spins carry is left out, and so is their scattering of phonons. That scattering would lower the lattice's part, above all where the spins are disordered. In our test at 300 K, MnF₂, MnO and MnTe, and NiO and Fe₂O₃ with a U, came out at 0.7 to 1.4 times their measured conductivities, but Cr₂O₃ at 3.4 times.", "An element's sites are numbered in the order in which the structure lists them.", "Wavevectors q are in the reciprocal axes of the conventional cell.", "The remaining notes are on the crystal's structure and ground state.", "In our tests on oxides, the gap in r²SCAN with a U missed measured ones by 0.5 eV on average, and was about as often too wide as too narrow.", "r²SCAN+U can choose the wrong magnetic order, or give one to a crystal that really has none."], "caution": "Some of these results are doubtful; see the notes after them.", "values": {"conductivity_W_per_m_K": null}, "structure": {"cell": {"a": 10.591, "b": 6.082, "c": 4.872}, "sites": [["Li", "4a", 0, 0, 0], ["Fe", "4c", 0.2223, 0.25, 0.4836], ["As", "4c", 0.4069, 0.25, 0.9327], ["O", "4c", 0.0521, 0.25, 0.7124], ["O", "4c", 0.407, 0.25, 0.2767], ["O", "8d", 0.1692, 0.5335, 0.2823]], "relaxed_in": "r²SCAN+U (U = 2.5 eV on Fe)", "starting_structure": "a calculated one from the Materials Project"}, "ground_state": {"method": "r²SCAN+U", "program": "dft", "energy_above_hull_meV_per_atom": 7, "magnetic_order": "antiferromagnetic"}, "notes_on_the_results": {"notes": ["The conductivity isn't settled, since at 300 K the calculated widths of its phonons are on average 8.2% of their frequencies, and we trust this perturbation theory only up to 8%. Without four-phonon scattering, whose calculated rates are unsure once they are so high, the mean width would be 4.8%. The fitted force constants give no imaginary phonon.", "The solution itself came to 2.00 W/(m K), as a mean over directions. That and the figures below may be far off, and count as no values. In our tests, crystals that were too anharmonic mostly came out at 0.4 to 0.9 times their measured conductivities, but CuI at 4 times. The force constants were fitted to the forces in 50 randomly displaced supercells, with Born charges found by perturbation theory with PBEsol+U, on the crystal as relaxed in that, with a U of 3.5 eV on Fe.", "By direction, the solution came to 1.27 W/(m K) along a, 2.72 along b and 2.02 along c.", "The heat capacity is 2.77 MJ/(m³ K). In displacements as large as classical thermal motion's, the cubic forces are 16% of the harmonic ones. The strongest bonds set that figure, which says little of a loosely held atom. Over all the modes, most of which carry little heat, the phonons' widths are on average 8.2% of their frequencies, and would be 4.8% without four-phonon scattering. Four-phonon collisions make 23% of the scattering of those that carry the heat.", "Half of the heat is carried by phonons below 56 cm⁻¹, and nine tenths below 174, in a spectrum that reaches 890 and whose widest gap runs from 542 to 745. Half is carried by free paths of over 13 nm, in modes that hold 0.58% of the heat capacity. Half is carried by phonons that are faster than 3.0 km/s, and half by those that live longer than 4.3 ps. These medians follow whichever modes still carry the heat, so more scattering can raise them. Those figures are of the mean over directions. In the worst one, half of the heat is carried by modes that hold 0.32% of the heat capacity, and the carriers' velocities have a median component that way of 1.9 km/s, and their lifetimes a median of 4.1 ps. In the best, those are 0.38%, 2.6 km/s and 4.8 ps.", "By frequency, in steps of 50 cm⁻¹ from zero, the shares of the heat are 44, 36, 8, 4, 2, 1, 1 and 1%, with 4% above 400. By branch, counted from the lowest at each wavevector, the first 6 carry 23, 37, 13, 4, 4 and 1%, and the other 78 together 18%.", "These are the 8 modes with the largest shares of the heat on this mesh of 189 wavevectors, each with its number of equivalent wavevectors, its frequency, speed and lifetime, and their joint share: branch 2 at q = (0, 1/7, 1/9), ×4, 43 cm⁻¹, 3.8 km/s, 27 ps, 10.4%; branch 3 at q = (0, 1/7, 0), ×2, 49 cm⁻¹, 6.0 km/s, 7.6 ps, 4.2%; branch 2 at q = (0, 1/7, 0), ×2, 24 cm⁻¹, 3.2 km/s, 26 ps, 4.1%; branch 2 at q = (1/3, 1/7, 1/9), ×8, 53 cm⁻¹, 3.5 km/s, 5.2 ps, 3.5%; branch 1 at q = (1/3, 1/7, 1/9), ×8, 47 cm⁻¹, 3.0 km/s, 6.7 ps, 3.4%; branch 2 at q = (1/3, 1/7, 0), ×4, 42 cm⁻¹, 3.1 km/s, 9.2 ps, 3.0%; branch 1 at q = (0, 1/7, 0), ×2, 24 cm⁻¹, 3.0 km/s, 18 ps, 2.6%; branch 3 at q = (0, 0, 1/9), ×2, 48 cm⁻¹, 6.1 km/s, 4.5 ps, 2.4%. The modes nearest Γ also stand for the longer waves that the mesh misses, so their shares, and those of the lowest frequencies, depend on the mesh. The four-phonon rates are sampled at random, so the lifetime and share of a mode that is scattered mostly that way can be far off.", "It would be 34% higher without four-phonon scattering, the same with one isotope of each element, and the same by relaxation times. Tunnelling between modes gives 27% of it, or 0.53 W/(m K), which is left out of the shares of the heat above. Our own correction for the longest sound waves, which phono3py's mesh samples poorly, gives 12% of the conductivity. In grains of 100 nm, whose walls scatter every phonon, it is 1.72 W/(m K), or 86% as much. That includes 0.54 W/(m K) of tunnelling, which was calculated again with the walls' scattering added to the modes' widths. Of the heat in those grains, tunnelling aside, half is carried below 66 cm⁻¹ and nine tenths below 212, and the lowest three branches carry 68%. With tunnelling, the conductivity within such a grain is 1.18 W/(m K) along a, 2.27 along b and 1.71 along c. Tunnelling isn't calculated again for the mean values without four-phonon scattering and with one isotope of each element, but is held at 0.53 W/(m K).", "By the fitted force constants, the lowest optical mode at Γ is 52 cm⁻¹, moving the atoms mostly along b, with 37% of its kinetic energy on As, 33% on O (24% on O3), 15% on Li and 14% on Fe; and the lowest mode of the waves that double the cell, at q = (1/2, 0, 0), is 39 cm⁻¹, moving the atoms mostly along b, with 38% of its kinetic energy on As, 32% on O (19% on O3) and 23% on Fe. Under 40 cm⁻¹ the fit can be off by tens of cm⁻¹, and can hide a weak instability. A mode can be low because its atoms are heavy, so these shares needn't show which atom is held most loosely.", "At 300 K its phonons are strongly damped. Heat then also shifts their frequencies, which is left out, and can change the value by a third or more.", "A separate calculation of its harmonic spectrum, by frozen waves, found no imaginary mode at its own wavevectors."]}, "run_times": {"this_property": ["Drawing of randomly displaced supercells: 2 s on 4 vCPUs (Intel Xeon).", "r²SCAN+U single point, 54 runs (spin-polarised): from 31 s (84 atoms, 4 k-points) to 2.7 min (140 atoms, 6 k-points) on 16 vCPUs (AMD EPYC), summing to 57 min.", "PBEsol+U single point, 2 runs (28 atoms, 36 k-points, spin-polarised): 24 to 39 s each on 4 vCPUs (AMD EPYC).", "PBEsol+U single point (28 atoms, 120 k-points, spin-polarised): 24 s on 16 vCPUs (AMD EPYC).", "PBEsol+U search for the lowest filling of the orbitals (28 atoms, 8 k-points, spin-polarised, light settings): 35 s on 4 vCPUs (AMD EPYC).", "PBEsol+U relaxation (28 atoms, 36 k-points, spin-polarised, 6 steps): 21 s on 16 vCPUs (AMD EPYC).", "PBEsol+U single point with band energies, 2 runs (28 atoms, 120 k-points, spin-polarised): 22 s (bands at 15 k-points) and 24 s (bands at 72 k-points) on 16 vCPUs (AMD EPYC).", "PBEsol+U DFPT permittivity and Born charges with their ground state (28 atoms, 48 k-points, 192-point k-mesh for the field's response in a reduced basis, spin-polarised): 6.4 min on 16 vCPUs (AMD EPYC).", "phono3py and FourPhonon, phonon Boltzmann transport with three-phonon scattering and randomly sampled four-phonon processes, after a fit of force constants to given forces (28 atoms, 189 three-phonon q-points): 5.2 min on 16 vCPUs (AMD EPYC).", "Together these used 19 vCPU-hours."]}}